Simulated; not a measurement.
{"material": "Mo(110) on Hf-ended SrHfO₃(101) (orthorhombic perovskite structure)", "family": "metal films on oxides and halides", "design": {"metal": "Mo(110)", "substrate": "SrHfO3(101):Hf"}, "interface": "Mo(110) on Hf-ended SrHfO₃(101) (orthorhombic perovskite structure)", "metal_structure": "bcc", "model": "A clean film on a clean face, at 0 K. It is strained to a common cell with at least six of its atoms to a layer, and never to a smaller one or a multiple of that, even where the two lattices match, so it usually meets the face at many different sites. The work of adhesion is the work to part them, or twice the metal's surface energy if that is less. The contact angle follows from it by the Young–Dupré equation.", "method": "r²SCAN+rVV10 with PAW at 450 eV, in the DFT code. The learned potential PET-MAD searched for the face's reconstruction and the film's placing, and DFT relaxed the lowest that it found, with the ceramic's lower half held and the film's outer layers rigid. There is no dipole correction. Each material's crystal and surface energy, and an insulator's band edges, were calculated once beforehand, and aren't among this design's timed runs.", "check_against_measurements": {"summary": "The work of adhesion was compared with published wetting, mostly read at second hand (Harding 1970, Ogino 1973, Li 1992, Gladkikh 2015, and others). Nearly all is of liquid drops, whose works were divided by 0.78, the median ratio of the liquids' measured tensions to the calculated surface energies. On 46 pairs, changes were 0.73 J/m² off, against 0.84 for predicting none, but changes of substrate alone were no better than predicting none, and Fe, Co and Ni on silica came out about 1 J/m² too low. So the least change is supported only for a change of metal. A single contact angle, fitted to all pairs, does better, at 0.60. Pairs that reacted in the laboratory were left out, though some are allowed here, such as Ti on MgO. The angle was not scored, and the height and the barrier are unchecked. Three pairs that were found later, on Y₂O₃ and BaTiO₃, were missed by 0.4 to 0.6 J/m², and leave those figures nearly as they are. Only 16 of the listed crystals were compared, so the rest are unchecked, as are films of Sb, Bi and compounds.", "properties": {"work of adhesion": {"bar": "missed, with an error in a change of 0.73 J/m² where at most 0.45 was allowed, and 73% of signs right where 80% were needed", "least_change_taken_as_resolved": "0.8 J/m²"}}, "failed": {"a work of adhesion's change between two substrates": "an error in a change of 0.68 J/m², against a bar of 0.45 and 0.60 for predicting no change"}}, "known_limit": "The work to part is the strained film's, while the metal's surface energy is the unstrained one. The contact angle, the cap on the work of adhesion and any interface energy therefore mix the two, and may be biased where the strain changes the film's area by over 5%, as it does in this cell. The size of that bias wasn't calculated.", "warnings": ["This face's ending names its highest atoms, or an ionic crystal's highest cation, which needn't make up its whole outer plane."], "work_of_adhesion_J_per_m2": 1.8, "work_to_part_J_per_m2": 1.8, "work_to_part_before_sides_relax_J_per_m2": 2.73, "work_to_part_by_PET_MAD_J_per_m2": 1.2, "contact_angle_degrees": 118, "metal_surface_energy_J_per_m2": 3.37, "ceramic_surface_energy_mean_of_both_faces_J_per_m2": 1.5, "first_layer_above_highest_ceramic_atom_angstrom": 1.82, "first_layer_to_nearest_ceramic_atom": {"Mo–O": {"least_angstrom": 2.09, "mean_angstrom": 2.62}, "Mo–Hf": {"least_angstrom": 2.76, "mean_angstrom": 3.09}, "Mo–Sr": {"least_angstrom": 4.48, "mean_angstrom": 4.79}}, "in_the_top_angstrom_of_a_cell_of_the_bare_face": "8 O and 4 Hf", "area_angstrom2": 66.4, "film_principal_strains": [0.0571, -0.0013], "angle_as_laid_between_film_shortest_in_plane_bond_and_face_shortest_repeat_degrees": 0.0, "k_mesh": [3, 3, 1], "electron_barrier_with_HSE06_edges_eV": 1.99, "ceramic_HSE06_gap_on_its_mesh_eV": 5.88, "barrier_range_over_the_middle_atoms_eV": 0.27, "barrier_definition": "The bulk's HSE06 conduction edge, lined up on the electrostatic potential at the slab's middle atoms, less the slab's r²SCAN+rVV10 Fermi level. The range is the span of those atoms' line-ups. That span is between single sites of a thin, relaxed slab, and isn't the mean's error. In 173 test designs the innermost atoms alone moved the mean by at most about 0.25 eV.", "bulk_HSE06_and_r2SCAN_edges_seconds_on_16_CPUs": 79, "crystals": ["SrHfO₃ is indexed in Pnma, with a = 5.781 Å, b = 8.139 Å, c = 5.754 Å, as DFT relaxed it. It started from the Materials Project's entry mp-3378, which PET-MAD relaxed first."], "structure_relaxed_by_PET_MAD": {"cell_angstrom": [[0.0, -8.139, 0.0], [8.156, 0.0, 0.0], [0.0, 0.0, 30.292]], "elements": ["O", "O", "O", "O", "Hf", "Hf", "Hf", "Hf", "O", "O", "O", "O", "Sr", "Sr", "O", "O", "O", "O", "Sr", "Sr", "O", "O", "O", "O", "Hf", "Hf", "Hf", "Hf", "O", "O", "O", "O", "Sr", "Sr", "O", "O", "O", "O", "Sr", "Sr", "O", "O", "O", "O", "Hf", "Hf", "Hf", "Hf", "O", "O", "O", "O", "Sr", "Sr", "O", "O", "O", "O", "Sr", "Sr", "Mo", "Mo", "Mo", "Mo", "Mo", "Mo", "Mo", "Mo", "Mo", "Mo", "Mo", "Mo", "Mo", "Mo", "Mo", "Mo", "Mo", "Mo", "Mo", "Mo", "Mo", "Mo", "Mo", "Mo", "Mo", "Mo", "Mo", "Mo", "Mo", "Mo", "Mo", "Mo", "Mo", "Mo", "Mo", "Mo"], "positions_angstrom": [[2.446, -2.014, 15.986], [4.051, -4.556, 15.978], [4.167, -7.676, 15.972], [6.617, -6.124, 16.41], [2.024, 0.058, 15.702], [6.192, -8.19, 15.704], [6.142, -4.065, 15.735], [2.006, -4.077, 15.639], [5.725, -2.055, 15.753], [0.03, -0.216, 15.224], [-0.01, -3.853, 15.249], [1.847, -6.093, 15.16], [3.993, -6.123, 13.798], [-0.093, -6.107, 13.708], [2.363, -3.719, 13.662], [2.399, -0.297, 13.683], [5.874, -7.841, 13.725], [5.84, -4.398, 13.742], [0.219, -2.03, 13.52], [4.18, -2.023, 13.611], [6.337, -2.038, 12.053], [0.04, -4.317, 11.896], [0.046, -7.895, 11.894], [2.379, -6.099, 11.859], [6.163, -0.015, 11.616], [2.094, 0.005, 11.615], [2.089, -4.069, 11.604], [6.157, -4.06, 11.622], [1.776, -2.03, 11.392], [4.131, -0.269, 11.381], [4.128, -3.8, 11.38], [5.976, -6.106, 11.336], [8.139, -6.105, 9.743], [4.013, -6.105, 9.701], [6.409, -3.755, 9.592], [6.409, -0.316, 9.592], [1.866, -7.838, 9.585], [1.866, -4.372, 9.586], [4.247, -2.035, 9.549], [0.141, -2.035, 9.475], [2.399, -2.035, 7.832], [4.136, -4.447, 7.738], [4.136, -7.763, 7.739], [6.572, -6.105, 7.79], [2.1, -8.119, 7.498], [2.1, -4.092, 7.498], [6.171, -0.013, 7.513], [6.171, -4.058, 7.513], [5.749, -2.035, 7.35], [0.062, -0.373, 7.348], [0.062, -3.698, 7.348], [1.788, -6.105, 7.154], [4.154, -6.105, 5.717], [7.92, -6.105, 5.688], [2.281, -3.724, 5.5], [2.281, -0.348, 5.5], [6.045, -7.808, 5.519], [6.045, -4.402, 5.519], [0.37, -2.035, 5.574], [4.061, -2.036, 5.59], [2.689, -10.216, 18.074], [1.815, -7.456, 18.472], [0.965, -12.93, 18.361], [5.471, -10.152, 18.134], [4.323, -7.522, 18.061], [3.712, -12.863, 18.094], [-0.011, -10.197, 18.282], [7.322, -7.386, 18.234], [6.356, -13.06, 18.371], [1.853, -11.587, 20.334], [0.9, -8.909, 20.373], [-0.008, -6.142, 20.434], [4.543, -11.531, 20.297], [3.643, -8.884, 20.339], [2.764, -6.118, 20.412], [7.236, -11.529, 20.342], [6.299, -8.823, 20.304], [5.412, -6.162, 20.365], [2.721, -10.212, 22.569], [1.815, -7.498, 22.569], [0.909, -12.925, 22.569], [5.44, -10.212, 22.569], [4.534, -7.498, 22.569], [3.627, -12.925, 22.569], [0.002, -10.212, 22.569], [7.252, -7.498, 22.569], [6.346, -12.925, 22.569], [1.815, -11.568, 24.792], [0.909, -8.855, 24.792], [0.002, -6.142, 24.792], [4.534, -11.568, 24.792], [3.627, -8.855, 24.792], [2.721, -6.142, 24.792], [7.252, -11.568, 24.792], [6.346, -8.855, 24.792], [5.44, -6.142, 24.792]]}, "structure_relaxed_by_DFT": {"cell_angstrom": [[0.0, -8.139, 0.0], [8.156, 0.0, 0.0], [0.0, 0.0, 30.292]], "elements": ["O", "O", "O", "O", "Hf", "Hf", "Hf", "Hf", "O", "O", "O", "O", "Sr", "Sr", "O", "O", "O", "O", "Sr", "Sr", "O", "O", "O", "O", "Hf", "Hf", "Hf", "Hf", "O", "O", "O", "O", "Sr", "Sr", "O", "O", "O", "O", "Sr", "Sr", "O", "O", "O", "O", "Hf", "Hf", "Hf", "Hf", "O", "O", "O", "O", "Sr", "Sr", "O", "O", "O", "O", "Sr", "Sr", "Mo", "Mo", "Mo", "Mo", "Mo", "Mo", "Mo", "Mo", "Mo", "Mo", "Mo", "Mo", "Mo", "Mo", "Mo", "Mo", "Mo", "Mo", "Mo", "Mo", "Mo", "Mo", "Mo", "Mo", "Mo", "Mo", "Mo", "Mo", "Mo", "Mo", "Mo", "Mo", "Mo", "Mo", "Mo", "Mo"], "positions_angstrom": [[2.426, -2.018, 15.954], [4.044, -4.542, 15.932], [4.184, -7.681, 15.927], [6.612, -6.132, 16.373], [2.028, 0.076, 15.66], [6.208, -8.193, 15.688], [6.145, -4.073, 15.719], [2.001, -4.11, 15.592], [5.742, -2.059, 15.742], [0.041, -0.212, 15.176], [-0.01, -3.884, 15.235], [1.871, -6.101, 15.052], [4.016, -6.132, 13.772], [-0.126, -6.116, 13.696], [2.378, -3.686, 13.636], [2.427, -0.334, 13.652], [5.879, -7.847, 13.706], [5.837, -4.394, 13.723], [0.247, -2.036, 13.512], [4.2, -2.029, 13.625], [6.359, -2.041, 12.043], [0.048, -4.322, 11.887], [0.055, -7.894, 11.879], [2.395, -6.101, 11.841], [6.169, -0.02, 11.615], [2.104, -0.0, 11.613], [2.098, -4.07, 11.599], [6.162, -4.06, 11.622], [1.784, -2.033, 11.361], [4.142, -0.268, 11.358], [4.136, -3.802, 11.362], [5.982, -6.108, 11.34], [8.139, -6.105, 9.743], [4.013, -6.105, 9.701], [6.409, -3.755, 9.592], [6.409, -0.316, 9.592], [1.866, -7.838, 9.585], [1.866, -4.372, 9.586], [4.247, -2.035, 9.549], [0.141, -2.035, 9.475], [2.399, -2.035, 7.832], [4.136, -4.447, 7.738], [4.136, -7.763, 7.739], [6.572, -6.105, 7.79], [2.1, -8.119, 7.498], [2.1, -4.092, 7.498], [6.171, -0.013, 7.513], [6.171, -4.058, 7.513], [5.749, -2.035, 7.35], [0.062, -0.373, 7.348], [0.062, -3.698, 7.348], [1.788, -6.105, 7.154], [4.154, -6.105, 5.717], [7.92, -6.105, 5.688], [2.281, -3.724, 5.5], [2.281, -0.348, 5.5], [6.045, -7.808, 5.519], [6.045, -4.402, 5.519], [0.37, -2.035, 5.574], [4.061, -2.036, 5.59], [2.66, -10.217, 18.034], [1.789, -7.441, 18.419], [0.924, -12.906, 18.317], [5.454, -10.161, 18.105], [4.317, -7.512, 18.028], [3.672, -12.876, 18.045], [-0.01, -10.194, 18.266], [7.313, -7.348, 18.202], [6.355, -13.025, 18.351], [1.828, -11.594, 20.303], [0.869, -8.896, 20.334], [-0.028, -6.128, 20.383], [4.527, -11.532, 20.262], [3.612, -8.882, 20.31], [2.741, -6.104, 20.377], [7.236, -11.503, 20.336], [6.29, -8.801, 20.275], [5.402, -6.168, 20.336], [2.708, -10.199, 22.504], [1.801, -7.486, 22.504], [0.895, -12.912, 22.504], [5.426, -10.199, 22.504], [4.52, -7.486, 22.504], [3.614, -12.912, 22.504], [-0.011, -10.199, 22.504], [7.239, -7.486, 22.504], [6.333, -12.912, 22.504], [1.801, -11.556, 24.727], [0.895, -8.842, 24.727], [-0.011, -6.13, 24.727], [4.52, -11.556, 24.727], [3.614, -8.842, 24.727], [2.708, -6.13, 24.727], [7.239, -11.556, 24.727], [6.333, -8.842, 24.727], [5.426, -6.13, 24.727]]}, "notes_on_the_results": {"warnings": ["The ceramic's highest atom, from which the height is taken, is one O that stands 0.33 Å higher than the top of the bare face. It needn't have risen alone."]}, "run_times": ["search of a film's placings with PET-MAD (96 atoms): 68 s on 16 vCPUs (AMD EPYC).", "r²SCAN+rVV10 relaxation of a slab, 5 runs (36 to 96 atoms): 24 to 371 s each on 16 vCPUs (AMD EPYC).", "r²SCAN+rVV10 levels of a slab (96 atoms): 71 s on 16 vCPUs (AMD EPYC)."]}